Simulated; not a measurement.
{"formula": "Y3Ni2Al7", "space_group": "R-3m", "property": "orbital make-up of the electronic states", "method": {"name": "r²SCAN, with Löwdin's projections of the states", "program": "our DFT code", "known_error": "In our tests on 61 crystals, our DFT code and VASP agreed within 0.05 eV on a centre and 1 point on a share nine times in ten, but another choice of orbitals often changes a share by 10 to 60% of itself, and typically moves a centre by 0.1 eV, or by 0.3 for an early metal's d and 0.7 for a metal's p."}, "notes": ["Our DFT code projects the states on free atoms' orbitals, made orthogonal by Löwdin's method, and our own script averages over energy, so counts and shares are approximate.", "A shell's centre is the mean energy of the middle 80% of its filled states, over all its element's atoms, and its marks are the means around their 10% and 90% points. Its count includes its share of the bonds, so a formally empty shell has one too.", "Energies are from the Fermi level, and states are counted down to −12 eV, or −17 for Y 4d and Al 3p. A shell may have gaps between its marks, so its centre is a mean and needn't be a level. Weight in a distant band can pull a mark far out, and the centre too.", "Densities of states are of both spins, and are converged to about 5%, except beside narrow peaks and in dips. Those at the Fermi level are averaged over about 0.1 eV, so beside a steep edge they take in its tail.", "The rest of the states lies in shells that aren't named, such as most elements' outer s, or in no orbital, as between the atoms. Most metals' empty p shells aren't projected on, so their neighbours' counts and shares take in part of that weight.", "The d shell of Y is wide enough to take in part of the neighbours' states, so its weight in the filled states and at the Fermi level can be too high."], "values": {"filled_shells": {"Y 4d": {"electrons_per_atom": 2.2, "centre_eV": -1.94, "lower_mark_eV": -5.5, "upper_mark_eV": -0.3}, "Ni 3d": {"electrons_per_atom": 9.0, "centre_eV": -1.95, "lower_mark_eV": -3.2, "upper_mark_eV": -0.9}, "Al 3p": {"electrons_per_atom": 2.3, "centre_eV": -3.18, "lower_mark_eV": -7.1, "upper_mark_eV": -0.7}}, "states_at_the_fermi_level_per_eV_per_atom": 0.45, "mean_states_per_eV_per_atom_in_ranges_from_the_fermi_level": {"−1.5 to 0 eV": 0.77, "−0.3 to 0 eV": 0.53, "0 to 0.3 eV": 0.48, "0 to 1.5 eV": 0.33}, "shares_at_the_fermi_level_percent": {"Y 4d": 44, "Al 3p": 33, "Ni 3d": 15, "the rest": 9}, "states_at_the_fermi_level_per_eV_per_atom_of_its_element": {"Y 4d": 0.78, "Ni 3d": 0.39, "Al 3p": 0.25}}, "structure": {"cell": {"a": 5.431, "c": 25.285}, "sites": [["Y", "3a", 0, 0, 0], ["Y", "6c", 0, 0, 0.1437], ["Ni", "6c", 0, 0, 0.3351], ["Al", "3b", 0, 0, 0.5], ["Al", "18h", 0.1644, 0.8356, 0.2584]], "relaxed_in": "r²SCAN", "starting_structure": "a calculated one from the Alexandria database"}, "ground_state": {"method": "r²SCAN", "program": "our DFT code", "energy_above_hull_meV_per_atom": 17, "magnetic_order": "none"}, "notes_on_the_results": {"notes": ["Within 1.5 eV of the Fermi level the density of states, per eV and atom and averaged over about 0.1 eV, is highest (1.30) at −1.15 eV. It stays above half of that from −1.68 to −0.83 eV, which reaches beyond those 1.5 eV. Within 1.5 eV of the Fermi level it is lowest (0.15) at +1.00 eV."]}, "run_times": {"this_property": ["Our DFT code, r²SCAN single point with density of states (12 atoms, 8×8×8 k-mesh, 14×14×14 k-mesh for the density of states): 26 s on 16 vCPUs (AMD EPYC)."]}}